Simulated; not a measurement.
{"subject": "A step of wet etching: the Ga–O bond of GaCl₂(H₂O)–OGa(OH)₂(H₂O), attacked in water by OH⁻, with 3 further water molecules", "context": "The cluster is a free molecule that stands for one site of Ga₂O₃, with no lattice to hold it. A metal starts with at most four neighbours here, fewer than it has in many solids, and so may react far more easily than its film. Its levels include its uptake of water, which is taken to be fast, so they aren't like for like with a nonmetal's. It can take up only the case's own few waters, which it shares with any second metal, so it may still have too few. The etchant is met in TMAH, KOH and ammonia baths. Clusters and etchants are crossed systematically, so this needn't be a workable etch, and one step's rate isn't a film's etch rate.", "cluster_smiles": "[OH][Ga]([OH])(<-[OH2])[O:2][Ga:1](<-[OH2])([Cl])[Cl]", "etchant_smiles": "[OH-:3]", "numbered_atoms": "1 is the centre, 2 leaves it, and 3 or an atom like it attacks. Protons on N, O, S and halogens are free to move, so the names are of the starting forms.", "total_charge": -1, "method": {"search": "A learned potential (OrbMol-v2), with a correction for the solvent that we fitted to DFT, searched at random for the complexes, intermediates and saddles, with protons passing directly or by way of the other molecules. It kept only paths on which the named etchant breaks the named bond, though a water may bind the centre too, and which leave the cluster's other bonds whole. So an attack by another of the molecules, on another bond or on a capping group may be faster. It also left out structures with a further bridge to a metal, which can be much lower. Most of that search ran on a quicker network that we taught to copy the potential, which then refined the lowest. A second search tried more of the waters on each metal, and other ways of sharing them and their protons, at the minima and saddles of the likelier paths, and a third did so again at those that then seemed to decide the barrier. DFT converged those that seemed clearly lower, and ωB97M-V chose among them. B3LYP-D4 binds each of a metal's ligands about 10 kJ/mol more weakly than ωB97M-V. That, and its liking for H₃O⁺, were then allowed for in choosing those forms, the paths and the side wells. All structures are closed shells, so no path by way of radicals, or of the solid's own electrons and holes, was searched.", "structures_and_vibrations": "B3LYP-D4 in PySCF, in a C-PCM continuum of water with SMD's radii (but at least 2 Å for metals), then converged the lowest candidates, followed each saddle downhill to both its ends by relaxations in short steps, and gave the vibrations, by differences of its forces. Its basis is def2-SVP on H to F, and def2-TZVP on heavier atoms without the main groups' f functions, with diffuse functions on N, chalcogens and halogens. Every structure, vibration and energy here is from DFT or beyond. ", "energies": "Final energies are single points by PySCF, in the def2-TZVPD basis with density fitting, in SMD's continuum of water at 25 °C, with SMD18's radii for Br and I and at least 2 Å for each metal. Elements past Kr have def2's scalar-relativistic core potentials, and there is no other relativity, no spin–orbit coupling and no counterpoise correction. The second continuum is C-PCM, with 1.2 times the van der Waals radii (1.32 Å for H, and at least 2.4 Å for metals) and no surface tensions. The values in a vacuum are on the same structures. There most ions with two or more negative charges don't bind their last electrons, which only the basis holds in. CCSD(T) is a composite estimate of its basis limit in a vacuum, with ωB97M-V's solvation energy added: Hartree–Fock in quadruple zeta, MP2's correlation extrapolated from triple and quadruple zeta (both by PySCF), and Psi4's DLPNO-CCSD(T) less its local MP2 in triple zeta, with its normal cut-offs, but for a tight one on pairs and looser ones on triples. The bases are jun-cc-pV(n+d)Z for H, B to F and Al to Cl, cc-pwCVnZ for the d block, and aug-cc-pwCVnZ less its highest diffuse shell for the heavier p block, with core potentials from Cu on. The d block's outer cores and the heavier p block's d shells are correlated, and other cores are frozen. On 14 small reactions of ours, the local approximation was 0.014 eV (0.6% of their mean size) from canonical CCSD(T) on average, and at most 0.04 eV (3%), and bound every complex a little too weakly.", "charges_and_bond_orders": "Charges, Wiberg's bond orders (both in intrinsic atomic orbitals) and frontier levels are ωB97M-V's in SMD. Atoms are numbered by their lines in that point's own structure, and angles are in degrees.", "free_energies": "A free energy adds to each method's energy the zero-point and thermal terms of a rigid rotor and harmonic oscillator, with Grimme's free-rotor entropy for soft modes, at 1 mol/L. Each state is the lowest arrangement that was found for it, with no symmetry number or entropy of conformers, so values are for one bond. Changes of conformer and of hydrogen bonds, the moves of protons away from an intermediate's centre or within the reactants' and products' complexes, and a metal's uptake of water are all taken to be fast.", "barriers_and_rates": "The barrier is the largest rise in free energy along the path, from the separate reactants, their complex, or any intermediate that is reached before that rise's top. B3LYP-D4, with estimated thermal terms, judges which minima off the path are so reached. But where such a minimum seemed deep enough to raise the barrier, and its way in lay within about 30 kJ/mol of that top, ωB97M-V at 25 °C settles it for all methods. Every method's barrier is along the path that is lowest by ωB97M-V, which needn't be its own lowest. Rates are Eyring's, with no tunnelling or recrossing. The continuum is that of pure water at 25 °C at every temperature, which is a rough stand-in for a hot or concentrated bath, and its own entropy is counted in the energy. Bringing molecules together costs a gas's entropy here, so a barrier from the separate reactants probably grows too fast with temperature, by roughly 15 kJ/mol in 100 K, and these rates give no reliable activation energy."}, "known_errors": "These calculations missed their check against measurements, in every method. On 31 measured rates of molecules in water, ωB97M-V's barriers are 13 kJ/mol (17%) off on average, which is over a hundredfold in rate. It orders 49 of 53 clearly different pairs of molecules' rates rightly, but its differences are about as far off as the measured ones are large. Against 19 etch rates of Si, Ge and their compounds, each taken as one site's barrier, it's 27 kJ/mol (30%) off, and orders only 16 of 21 clear pairs rightly, so it doesn't predict selectivities. Its 22 activation energies are 30 kJ/mol (51%) too low on average. No molecule tested an oxidation, fluoride's attack on Si, or any bond of Si or Ge but Si–O, and nothing tested HfO₂, ZrO₂, a low-k film or any III–V compound but AlN. For metals, ωB97M-V's barriers are 15 kJ/mol (29%) too low on average for eight exchanges on dissolved Al and Ga. Against nine etch rates of metals' oxides they are 44 (54%) too low, and order only 8 of 14 clear pairs rightly. Water's own path also runs in such a bath, so a barrier above water's doesn't mean that this etchant slows the step. In our own tests, three new searches in place of the one, with an earlier and less thorough way of following them up, moved 102 barriers by 4 kJ/mol (6%) on average, 13 of them by over 10, and by at most 26. Converging and vibrating the structures again in a triple-zeta basis on every atom moved 21 smaller cases' barriers by 1.2 kJ/mol (1.4%) on average, and by at most 4. The forces leave out the grid's response. Adding it, on a finer grid, moved 34 structures' free energies by 0.3 kJ/mol on average (0.4% of a typical barrier), and by at most 3.", "separate_reactants": {"about": "The zero of every level is the cluster alone at 1 mol/L, and the etchant together with its waters at 1 mol/L, each in the continuum. The cluster's form has OH(Ga) and OH(Ga)(Ga) in place of the named form's O(Ga)(Ga) and OH₂(Ga), since none was found that is clearly lower by ωB97M-V. Its metal has taken up no more water there, so the other levels include any that it then binds.", "cluster": {"centre": "Ga6", "centre's_charge": 1.1, "centre's_neighbours": [{"atoms": "Ga6–O5", "group": "OH(Ga), which leaves", "length_ang": 1.914, "bond_order": 0.47, "charge": -0.81, "hydrogen_bonds_accepted": 0}, {"atoms": "Ga6–O7", "group": "OH", "length_ang": 1.854, "bond_order": 0.61, "charge": -0.85, "hydrogen_bonds_accepted": 1, "angle_from_the_leaving_atom": 99}, {"atoms": "Ga6–Cl8", "group": "Cl", "length_ang": 2.198, "bond_order": 0.85, "charge": -0.41, "hydrogen_bonds_accepted": 0, "angle_from_the_leaving_atom": 108}, {"atoms": "Ga6–Cl9", "group": "Cl", "length_ang": 2.2, "bond_order": 0.84, "charge": -0.41, "hydrogen_bonds_accepted": 0, "angle_from_the_leaving_atom": 109}], "highest_filled_eV": -10.901, "lowest_empty_eV": 0.189}, "etchant_with_its_waters": {"molecules": "OH⁻ + 3 H₂O", "highest_filled_eV": -9.85}}, "mechanism": "hydrolysis, in which the metal's uptake of water isn't counted as a step of its own", "lowest_path_found": [{"point": "the reactants' complex", "molecules": "Ga₂H₅O₅Cl₂⁻ + 4 H₂O", "free_energy_at_25_C_kJ_per_mol": {"ωB97M-V": -65.3, "PBE0-D3(BJ)": -64.4, "r²SCAN-D4": -69.3, "LC-ωPBE-D3(BJ)": -58.4, "ωB97M-V in C-PCM": -88.3}, "energy_without_thermal_terms_by_ωB97M-V_kJ_per_mol": -154.8, "centre": "Ga6", "centre's_charge": 1.06, "centre's_neighbours": [{"atoms": "Ga6–O5", "group": "OH(Ga), which leaves", "length_ang": 1.881, "bond_order": 0.53, "charge": -0.84, "hydrogen_bonds_accepted": 0}, {"atoms": "Ga6–O7", "group": "OH", "length_ang": 1.85, "bond_order": 0.62, "charge": -0.86, "hydrogen_bonds_accepted": 2, "angle_from_the_leaving_atom": 106}, {"atoms": "Ga6–Cl8", "group": "Cl", "length_ang": 2.215, "bond_order": 0.83, "charge": -0.43, "hydrogen_bonds_accepted": 0, "angle_from_the_leaving_atom": 108}, {"atoms": "Ga6–Cl9", "group": "Cl", "length_ang": 2.214, "bond_order": 0.81, "charge": -0.42, "hydrogen_bonds_accepted": 0, "angle_from_the_leaving_atom": 107}]}, {"point": "saddle 1", "what": "Between the two ends of its descents, Ga6–O5 breaks.", "unstable_mode_per_cm": "74i", "that_mode_mostly_changes": ["O5–Ga6"], "free_energy_at_25_C_kJ_per_mol": {"ωB97M-V": -37.4, "PBE0-D3(BJ)": -32.2, "r²SCAN-D4": -41.5, "LC-ωPBE-D3(BJ)": -26.3, "ωB97M-V in C-PCM": -64.4}, "energy_without_thermal_terms_by_ωB97M-V_kJ_per_mol": -128.3, "centre": "Ga6", "centre's_charge": 1.03, "centre's_neighbours": [{"atoms": "Ga6–O5", "group": "OH(Ga), which leaves", "length_ang": 2.555, "bond_order": 0.16, "charge": -0.86, "hydrogen_bonds_accepted": 0}, {"atoms": "Ga6–O7", "group": "OH", "length_ang": 1.881, "bond_order": 0.56, "charge": -0.84, "hydrogen_bonds_accepted": 2, "angle_from_the_leaving_atom": 81}, {"atoms": "Ga6–Cl8", "group": "Cl", "length_ang": 2.292, "bond_order": 0.72, "charge": -0.5, "hydrogen_bonds_accepted": 0, "angle_from_the_leaving_atom": 173}, {"atoms": "Ga6–Cl9", "group": "Cl", "length_ang": 2.238, "bond_order": 0.78, "charge": -0.45, "hydrogen_bonds_accepted": 0, "angle_from_the_leaving_atom": 83}, {"atoms": "Ga6–O10", "group": "OH", "length_ang": 1.857, "bond_order": 0.64, "charge": -0.89, "hydrogen_bonds_accepted": 1, "angle_from_the_leaving_atom": 75}]}, {"point": "the products' complex", "molecules": "GaH₅O₄ + GaH₂O₂Cl₂⁻ + 3 H₂O", "free_energy_at_25_C_kJ_per_mol": {"ωB97M-V": -53.8, "PBE0-D3(BJ)": -56.5, "r²SCAN-D4": -61.8, "LC-ωPBE-D3(BJ)": -47.0, "ωB97M-V in C-PCM": -76.0}, "energy_without_thermal_terms_by_ωB97M-V_kJ_per_mol": -144.0, "centre": "Ga6", "centre's_charge": 1.07, "centre's_neighbours": [{"atoms": "Ga6–O5", "group": "OH(Ga), which leaves", "length_ang": 3.998, "bond_order": 0, "charge": -0.89, "hydrogen_bonds_accepted": 1}, {"atoms": "Ga6–O7", "group": "OH", "length_ang": 1.857, "bond_order": 0.61, "charge": -0.86, "hydrogen_bonds_accepted": 1}, {"atoms": "Ga6–Cl8", "group": "Cl", "length_ang": 2.227, "bond_order": 0.81, "charge": -0.44, "hydrogen_bonds_accepted": 0}, {"atoms": "Ga6–Cl9", "group": "Cl", "length_ang": 2.236, "bond_order": 0.77, "charge": -0.44, "hydrogen_bonds_accepted": 1}, {"atoms": "Ga6–O10", "group": "OH", "length_ang": 1.855, "bond_order": 0.62, "charge": -0.86, "hydrogen_bonds_accepted": 2}]}], "barrier": {"at_25_C_kJ_per_mol": {"ωB97M-V": 27.8, "PBE0-D3(BJ)": 32.2, "r²SCAN-D4": 27.8, "LC-ωPBE-D3(BJ)": 32.1, "ωB97M-V in C-PCM": 23.8}, "range_over_the_methods_kJ_per_mol": 8.4, "that_range_as_percent_of_ωB97M-V's_barrier": 30, "by_ωB97M-V_it_runs": "from the reactants' complex to saddle 1", "its_parts_by_ωB97M-V_kJ_per_mol": {"energy_in_a_vacuum": 48.9, "the_continuum": -22.5, "zero_point_energy": -1.0, "thermal_enthalpy": -2.4, "minus_T_times_entropy": 4.7}, "the_same_rise_by_the_structures'_B3LYP-D4_kJ_per_mol": 33.2}, "rates": [{"celsius": 25, "barrier_by_ωB97M-V_kJ_per_mol": 27.8, "log10_of_the_rate_per_second_with_1_mol_per_L_of_etchant": {"ωB97M-V": 7.9, "PBE0-D3(BJ)": 7.2, "r²SCAN-D4": 7.9, "LC-ωPBE-D3(BJ)": 7.2, "ωB97M-V in C-PCM": 8.6}}, {"celsius": 80, "barrier_by_ωB97M-V_kJ_per_mol": 28.5, "log10_of_the_rate_per_second_with_1_mol_per_L_of_etchant": {"ωB97M-V": 8.7, "PBE0-D3(BJ)": 8.0, "r²SCAN-D4": 8.7, "LC-ωPBE-D3(BJ)": 8.0, "ωB97M-V in C-PCM": 9.2}}], "net_reaction": {"about": "That bond's reaction with the neutral reagent, between separate molecules in the continuum with no explicit water, each at 1 mol/L but for water, which is pure. The form of [OH][Ga]([OH])(<-[OH2])[O][Ga](<-[OH2])([Cl])[Cl] that is used has OH(Ga) and OH(Ga)(Ga) in place of the named form's O(Ga)(Ga) and OH₂(Ga), since none was found that is clearly lower by ωB97M-V. Against eight measured equilibria, ωB97M-V's net reactions are 28 kJ/mol (109%) too favourable for the four in which HF replaces a borate's OH, and 6 (47%) off on average for the rest.", "smiles": "O + [OH][Ga]([OH])(<-[OH2])[O][Ga](<-[OH2])([Cl])[Cl] >> [OH][Ga](<-[OH2])([Cl])[Cl] + [OH][Ga]([OH])([OH])<-[OH2]", "free_energy_at_25_C_kJ_per_mol": {"ωB97M-V": 38.1, "PBE0-D3(BJ)": 44.1, "r²SCAN-D4": 43.2, "LC-ωPBE-D3(BJ)": 42.6, "CCSD(T)": 35.6, "ωB97M-V in C-PCM": 46.1}, "energy_without_thermal_terms_by_ωB97M-V_kJ_per_mol": 62.8}, "starts_in_the_search": 13861, "series": ["MCl₂(H₂O)–OM(OH)₂(H₂O), in which what changes is the element M", "GaCl₂(H₂O)–OGa(OH)₂(H₂O) with each etchant"], "structures_ang": {"the separate cluster": ["O 1.676 0.951 2.424", "Ga 1.214 0.053 0.914", "O 1.095 1.254 -0.623", "O 2.348 -1.328 0.574", "O -0.640 -0.435 0.905", "Ga -1.889 -0.538 -0.542", "O -1.164 0.769 -1.640", "Cl -3.871 -0.011 0.248", "Cl -1.831 -2.561 -1.403", "H 1.085 1.699 2.597", "H 0.214 1.114 -1.157", "H -0.931 -0.863 1.729", "H 2.061 -1.847 -0.192", "H 1.839 1.193 -1.247", "H -1.203 0.550 -2.585"], "the reactants' complex": ["O -1.121 3.310 -1.167", "Ga -0.375 1.622 -1.174", "O 1.446 1.512 -1.490", "O -1.139 0.401 -2.337", "O -0.694 1.033 0.624", "Ga -1.846 -0.305 1.274", "O -0.938 -1.904 1.075", "Cl -2.275 0.137 3.402", "Cl -3.700 -0.211 0.069", "O 2.233 -1.098 -1.219", "O -0.331 -2.106 -1.634", "O 1.772 -1.498 1.477", "O 1.469 1.102 2.101", "H -1.024 3.741 -2.029", "H 1.948 2.139 -0.948", "H 2.020 -0.135 -1.312", "H -2.106 0.448 -2.322", "H -1.389 -2.650 1.500", "H 2.042 -1.378 0.532", "H -0.671 -1.223 -1.930", "H -0.573 -2.139 -0.681", "H 1.380 -1.540 -1.444", "H 0.813 -1.720 1.410", "H 1.666 0.133 1.972", "H 1.268 1.202 3.045", "H 0.124 1.129 1.208"], "saddle 1": ["O 1.813 -2.484 0.076", "Ga 1.229 -0.784 0.488", "O 2.098 0.114 1.845", "O -0.648 -0.918 1.000", "O 1.076 0.238 -1.043", "Ga -1.201 0.801 -2.057", "O -1.596 -0.913 -1.388", "Cl -3.302 1.421 -2.730", "Cl -0.047 0.727 -3.973", "O -0.835 2.200 -0.892", "O 0.794 2.149 3.027", "O 0.052 -3.075 -2.014", "O -1.488 1.456 1.664", "H 1.833 -3.070 0.847", "H 2.470 -0.489 2.507", "H 0.711 -2.986 -1.289", "H -1.141 -1.011 0.113", "H -2.535 -1.120 -1.516", "H 0.111 2.112 -0.688", "H 1.683 -0.033 -1.746", "H 1.322 1.421 2.601", "H 1.218 2.972 2.741", "H -0.554 -2.315 -1.860", "H -0.993 -0.031 1.365", "H -0.726 1.815 2.181", "H -1.346 1.801 0.743"], "the products' complex": ["O 1.173 -3.452 0.570", "Ga 1.131 -1.617 0.737", "O 1.862 -0.875 2.267", "O -0.783 -1.338 0.858", "O 1.873 -0.645 -0.648", "Ga -1.620 0.331 -2.329", "O -2.018 -1.216 -1.384", "Cl -3.291 0.876 -3.696", "Cl 0.221 -0.022 -3.547", "O -1.349 1.677 -1.082", "O 1.133 1.778 2.294", "O 1.353 2.020 -0.461", "O -1.444 1.068 1.586", "H 2.057 -3.766 0.328", "H 1.609 -1.360 3.066", "H 1.619 1.069 -0.540", "H -1.261 -1.369 -0.045", "H -1.972 -2.013 -1.934", "H -1.759 2.513 -1.351", "H 1.455 -0.830 -1.504", "H 1.429 0.836 2.369", "H 1.283 1.985 1.340", "H 0.400 1.997 -0.707", "H -1.040 -0.430 1.237", "H -0.583 1.411 1.930", "H -1.475 1.375 0.646"]}, "run_times": ["search by a learned potential (OrbMol-v2) plus a model of solvation (26 atoms): 702 s on 32 vCPUs (AMD EPYC).", "convergence of saddles, with the descents to their ends, by B3LYP-D4 in C-PCM water, in PySCF (26 atoms): 795 s on 16 vCPUs (AMD EPYC).", "relaxation of the lowest candidates by B3LYP-D4 in C-PCM water, in PySCF, 2 runs (26 atoms): 533 to 675 s each on 16 vCPUs (AMD EPYC, Intel Xeon).", "search by a learned potential (OrbMol-v2) plus a model of solvation, 7 runs (11 to 26 atoms): 64 to 740 s each on 16 vCPUs (AMD EPYC, Intel Xeon).", "vibrations by B3LYP-D4 in C-PCM water, in PySCF, 3 runs (26 atoms): 801 to 1,019 s each on 32 vCPUs (AMD EPYC, Intel Xeon).", "def2-TZVPD single points in PySCF, in four functionals in SMD water, and in ωB97M-V also in C-PCM and a vacuum, 3 runs (26 atoms): 781 to 1,157 s each on 8 vCPUs (Intel Xeon).", "relaxation of the lowest candidates by B3LYP-D4 in C-PCM water, in PySCF (15 atoms): 342 s on 8 vCPUs (AMD EPYC).", "vibrations by B3LYP-D4 in C-PCM water, in PySCF (15 atoms): 307 s on 16 vCPUs (Intel Xeon).", "relaxation of the lowest candidates by B3LYP-D4 in C-PCM water, in PySCF, 4 runs (3 to 11 atoms): 17 to 150 s each on 4 vCPUs (AMD EPYC).", "vibrations by B3LYP-D4 in C-PCM water, in PySCF, 4 runs (3 to 11 atoms): 7 to 166 s each on 4 vCPUs (AMD EPYC).", "search by a learned potential (OrbMol-v2) plus a model of solvation, 3 runs (3 to 10 atoms): 10 to 220 s each on 4 vCPUs (AMD EPYC).", "def2-TZVPD single points in PySCF, in four functionals in SMD water, and in ωB97M-V also in C-PCM and a vacuum, 5 runs (3 to 15 atoms): 18 to 477 s each on 4 vCPUs (AMD EPYC)."]}